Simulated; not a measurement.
{"series": "an adatom's exchange into the top layer, as the strain changes (dopant: Al; crystal: Si; face: (001)-2×1; cover: none)", "what_changes": "the strain", "about": "These values are gathered from the members' own records, and the series may have further members that aren't given here. A pair of members is compared in the methods that have both. The methods disagree on it if two put it in opposite orders, each by more than any stated margin, and it's otherwise too close to tell if one is within that margin. Signs are counted likewise. A percentage is null where the mean size is within the margin. Agreement between methods doesn't show that they're right.", "quantities": [{"quantity": "the barrier from the lowest earlier minimum on the surface to the saddle, in eV", "methods_and_checks": ["Plane-wave PAW DFT on slabs in the DFT code, with no zero-point terms. A learned potential proposed the structures, r²SCAN+rVV10 converged them, and any other method is a single point on those. This sort of step hasn't been checked against measurements. Where 17 of our saddles' energies from the gas were set against experiments, mostly for small molecules on silicon and metals, r²SCAN+rVV10 was off by 0.38 eV on average (70% of their mean size), and too low in 16. On the same structures the error was 0.30 eV (55%) in rev-vdW-DF2, 0.28 eV (51%) in RPBE. RPBE has no dispersion term, so can put a state that dispersion binds, as it does a large adsorbed molecule, far too high. The methods' agreement is therefore also counted without it."], "members": [{"member": "strained by −3.0% in its plane", "note": "No path was found."}, {"member": "strained by −1.5% in its plane", "note": "Its value was withheld."}, {"member": "none", "note": "No path was found."}, {"member": "strained by +1.5% in its plane", "note": "Its own record lists a doubt. In one of its states a bare dimer is flat, and the methods disagree on what that costs. ", "r²SCAN+rVV10": 1.15, "HSE06-D3(BJ)": 1.04, "rev-vdW-DF2": 1.13, "RPBE": 1.18}, {"member": "strained by +3.0% in its plane", "note": "Its own record lists a doubt. In one of its states a bare dimer is flat, and the methods disagree on what that costs. ", "r²SCAN+rVV10": 1.07, "HSE06-D3(BJ)": 0.81, "rev-vdW-DF2": 0.85, "RPBE": 0.91}], "agreement": {"margin": 0.03, "all methods but RPBE": {"on_each_member's_sign": {"agree": 2, "disagree": 0}, "on_each_pair's_order": {"agree": 1, "disagree": 0}}, "all methods": {"on_each_member's_sign": {"agree": 2, "disagree": 0}, "on_each_pair's_order": {"agree": 1, "disagree": 0}}, "HSE06-D3(BJ) against r²SCAN+rVV10": {"on_each_member's_sign": {"agree": 2, "disagree": 0}, "on_each_pair's_order": {"agree": 1, "disagree": 0}, "mean_difference": -0.185, "mean_absolute_difference_as_percent_of_the_mean_size": 16.7, "mean_absolute_difference_in_changes_between_members_as_percent_of_their_mean_size": 187.5}, "rev-vdW-DF2 against r²SCAN+rVV10": {"on_each_member's_sign": {"agree": 2, "disagree": 0}, "on_each_pair's_order": {"agree": 1, "disagree": 0}, "mean_difference": -0.12, "mean_absolute_difference_as_percent_of_the_mean_size": 10.8, "mean_absolute_difference_in_changes_between_members_as_percent_of_their_mean_size": 250.0}, "RPBE against r²SCAN+rVV10": {"on_each_member's_sign": {"agree": 2, "disagree": 0}, "on_each_pair's_order": {"agree": 1, "disagree": 0}, "mean_difference": -0.065, "mean_absolute_difference_as_percent_of_the_mean_size": 8.6, "mean_absolute_difference_in_changes_between_members_as_percent_of_their_mean_size": 237.5}}}, {"quantity": "the largest rise on the whole way from the reactants to the products, any desorption included, in eV", "methods_and_checks": ["Plane-wave PAW DFT on slabs in the DFT code, with no zero-point terms. A learned potential proposed the structures, r²SCAN+rVV10 converged them, and any other method is a single point on those. This sort of step hasn't been checked against measurements. Where 17 of our saddles' energies from the gas were set against experiments, mostly for small molecules on silicon and metals, r²SCAN+rVV10 was off by 0.38 eV on average (70% of their mean size), and too low in 16. On the same structures the error was 0.30 eV (55%) in rev-vdW-DF2, 0.28 eV (51%) in RPBE. RPBE has no dispersion term, so can put a state that dispersion binds, as it does a large adsorbed molecule, far too high. The methods' agreement is therefore also counted without it."], "members": [{"member": "strained by −3.0% in its plane", "note": "No path was found."}, {"member": "strained by −1.5% in its plane", "note": "Its value was withheld."}, {"member": "none", "note": "No path was found."}, {"member": "strained by +1.5% in its plane", "note": "Its own record lists a doubt. In one of its states a bare dimer is flat, and the methods disagree on what that costs. ", "r²SCAN+rVV10": 1.15, "HSE06-D3(BJ)": 1.04, "rev-vdW-DF2": 1.13, "RPBE": 1.18}, {"member": "strained by +3.0% in its plane", "note": "Its own record lists a doubt. In one of its states a bare dimer is flat, and the methods disagree on what that costs. ", "r²SCAN+rVV10": 1.07, "HSE06-D3(BJ)": 0.81, "rev-vdW-DF2": 0.85, "RPBE": 0.91}], "agreement": {"margin": 0.03, "all methods but RPBE": {"on_each_member's_sign": {"agree": 2, "disagree": 0}, "on_each_pair's_order": {"agree": 1, "disagree": 0}}, "all methods": {"on_each_member's_sign": {"agree": 2, "disagree": 0}, "on_each_pair's_order": {"agree": 1, "disagree": 0}}, "HSE06-D3(BJ) against r²SCAN+rVV10": {"on_each_member's_sign": {"agree": 2, "disagree": 0}, "on_each_pair's_order": {"agree": 1, "disagree": 0}, "mean_difference": -0.185, "mean_absolute_difference_as_percent_of_the_mean_size": 16.7, "mean_absolute_difference_in_changes_between_members_as_percent_of_their_mean_size": 187.5}, "rev-vdW-DF2 against r²SCAN+rVV10": {"on_each_member's_sign": {"agree": 2, "disagree": 0}, "on_each_pair's_order": {"agree": 1, "disagree": 0}, "mean_difference": -0.12, "mean_absolute_difference_as_percent_of_the_mean_size": 10.8, "mean_absolute_difference_in_changes_between_members_as_percent_of_their_mean_size": 250.0}, "RPBE against r²SCAN+rVV10": {"on_each_member's_sign": {"agree": 2, "disagree": 0}, "on_each_pair's_order": {"agree": 1, "disagree": 0}, "mean_difference": -0.065, "mean_absolute_difference_as_percent_of_the_mean_size": 8.6, "mean_absolute_difference_in_changes_between_members_as_percent_of_their_mean_size": 237.5}}}, {"quantity": "the reaction energy, in eV", "methods_and_checks": ["Plane-wave PAW DFT on slabs in the DFT code, with no zero-point terms. A learned potential proposed the structures, r²SCAN+rVV10 converged them, and any other method is a single point on those. This sort of step hasn't been checked against measurements. Where 17 of our saddles' energies from the gas were set against experiments, mostly for small molecules on silicon and metals, r²SCAN+rVV10 was off by 0.38 eV on average (70% of their mean size), and too low in 16. On the same structures the error was 0.30 eV (55%) in rev-vdW-DF2, 0.28 eV (51%) in RPBE. RPBE has no dispersion term, so can put a state that dispersion binds, as it does a large adsorbed molecule, far too high. The methods' agreement is therefore also counted without it."], "members": [{"member": "strained by −3.0% in its plane", "note": "Its own record lists a doubt. ", "r²SCAN+rVV10": -0.07, "HSE06-D3(BJ)": 0.0, "rev-vdW-DF2": 0.08, "RPBE": 0.04}, {"member": "strained by −1.5% in its plane", "note": "Its own record lists a doubt. ", "r²SCAN+rVV10": 0.07, "HSE06-D3(BJ)": 0.05, "rev-vdW-DF2": 0.17, "RPBE": 0.17}, {"member": "none", "note": "Its own record lists a doubt. ", "r²SCAN+rVV10": -0.1, "HSE06-D3(BJ)": -0.12, "rev-vdW-DF2": 0.01, "RPBE": 0.01}, {"member": "strained by +1.5% in its plane", "note": "Its own record lists a doubt. In one of its states a bare dimer is flat, and the methods disagree on what that costs. ", "r²SCAN+rVV10": -0.16, "HSE06-D3(BJ)": -0.08, "rev-vdW-DF2": 0.17, "RPBE": 0.14}, {"member": "strained by +3.0% in its plane", "note": "Its own record lists a doubt. In one of its states a bare dimer is flat, and the methods disagree on what that costs. ", "r²SCAN+rVV10": -0.29, "HSE06-D3(BJ)": -0.34, "rev-vdW-DF2": -0.01, "RPBE": -0.04}], "agreement": {"margin": 0.03, "all methods but RPBE": {"on_each_member's_sign": {"agree": 1, "disagree": 2, "too_close_to_tell": 2}, "on_each_pair's_order": {"agree": 5, "disagree": 2, "too_close_to_tell": 3}}, "all methods": {"on_each_member's_sign": {"agree": 1, "disagree": 2, "too_close_to_tell": 2}, "on_each_pair's_order": {"agree": 5, "disagree": 2, "too_close_to_tell": 3}}, "HSE06-D3(BJ) against r²SCAN+rVV10": {"on_each_member's_sign": {"agree": 4, "disagree": 0, "too_close_to_tell": 1}, "on_each_pair's_order": {"agree": 8, "disagree": 1, "too_close_to_tell": 1}, "mean_difference": 0.012, "mean_absolute_difference_as_percent_of_the_mean_size": 34.8, "mean_absolute_difference_in_changes_between_members_as_percent_of_their_mean_size": 43.2}, "rev-vdW-DF2 against r²SCAN+rVV10": {"on_each_member's_sign": {"agree": 1, "disagree": 2, "too_close_to_tell": 2}, "on_each_pair's_order": {"agree": 5, "disagree": 2, "too_close_to_tell": 3}, "mean_difference": 0.194, "mean_absolute_difference_as_percent_of_the_mean_size": 140.6, "mean_absolute_difference_in_changes_between_members_as_percent_of_their_mean_size": 77.8}, "RPBE against r²SCAN+rVV10": {"on_each_member's_sign": {"agree": 2, "disagree": 2, "too_close_to_tell": 1}, "on_each_pair's_order": {"agree": 6, "disagree": 2, "too_close_to_tell": 2}, "mean_difference": 0.174, "mean_absolute_difference_as_percent_of_the_mean_size": 126.1, "mean_absolute_difference_in_changes_between_members_as_percent_of_their_mean_size": 66.7}}}]}